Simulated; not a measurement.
{"formula": "K2RhO2F", "space_group": "P-3m1", "property": "effective masses", "method": {"name": "r²SCAN without spin–orbit coupling or phonons, as the bare bands' conductivity masses, averaged over each edge's carriers at 300 K", "program": "The DFT code and BoltzTraP2 26.3.1"}, "notes": ["A carrier's mass is the harmonic mean over directions.", "The distance to the next band is the least at one k-point, among the states within 0.1 eV of the edge.", "Values are capped at 50 mₑ. A heavier mass is only rough, and the interpolation's noise can make it far too light.", "Coordinates of k are in the reciprocal axes of the conventional cell.", "The remaining notes are on the crystal's structure and ground state.", "In our tests on compounds of Rh, Ir, Pd, Pt or Au with oxygen or a halogen, the gap in r²SCAN was typically 30 to 50% narrower than HSE06's, which may itself be too wide."], "caution": "Some of these results are doubtful; see the notes after them.", "structure": {"cell": {"a": 3.262, "c": 9.041}, "sites": [["K", "2d", "1/3", "2/3", 0.3096], ["Rh", "1a", 0, 0, 0], ["O", "2d", "1/3", "2/3", 0.8968], ["F", "1b", 0, 0, 0.5]], "relaxed_in": "r²SCAN", "starting_structure": "a calculated one from the Open Quantum Materials Database"}, "values": {"electron_mass_mₑ": 6.9, "electron_masses_by_direction_mₑ": {"in the ab plane": 4.6, "along c": "over 50"}, "electron_density_of_states_mass_mₑ": 21, "effective_density_of_conduction_states_at_300_K_per_cm3": 2.5e+21, "conduction_bottom_at": "near k = (0, 0.38, 0.33)", "distance_to_the_next_conduction_band_eV": 0.59, "hole_mass_mₑ": 7.6, "hole_masses_by_direction_mₑ": {"in the ab plane": 5.1, "along c": "over 50"}, "hole_density_of_states_mass_mₑ": 15, "effective_density_of_valence_states_at_300_K_per_cm3": 1.5e+21, "valence_top_at": "near k = (0.08, 0, 0.4)", "distance_to_the_next_valence_band_eV": 0.87}, "ground_state": {"method": "r²SCAN", "program": "dft", "energy_above_hull_meV_per_atom": 51, "magnetic_order": "none"}, "notes_on_the_results": {"notes": ["Electrons, whose edge lies at a point near k = (0, 0.38, 0.33): 4.62 mₑ in the ab plane and 380 along c, with a harmonic mean of 6.90. Their density-of-states mass, with all bands and valleys, is 21.4 mₑ. At the edge's own wavevector, the next band lies 1.08 eV higher. Among the states within 0.1 eV of the edge, that vertical distance falls to about 0.59 eV.", "Holes, whose edge lies at a point near k = (0.08, 0, 0.4): 5.09 mₑ in the ab plane and over 100000 along c, with a harmonic mean of 7.64. Their density-of-states mass, with all bands and valleys, is 15.4 mₑ. At the edge's own wavevector, the next band lies 1.49 eV lower. Among the states within 0.1 eV of the edge, that vertical distance falls to about 0.87 eV.", "The gap of these bands, 1.73 eV, is well under HSE06's with spin–orbit coupling, 3.22, but HSE06 can overstate the gaps of such compounds, so either may be the nearer."], "on_the_method": {"known_error": "We have no test on bands as narrow as its electrons' and holes', whose masses depend strongly on the functional, and whose real carriers often hop as small polarons."}}, "run_times": {"this_property": ["r²SCAN single point with band energies, 5 runs (6 atoms, 144 k-points): from 8 s (bands at 2 k-points) to 29 s (bands at 320 k-points) on 4 vCPUs (Intel Xeon), summing to 95 s.", "BoltzTraP2, band interpolation and Boltzmann transport (6 atoms, 4 bands, 346 irreducible k-points): 6 s on 4 vCPUs (AMD EPYC).", "Together these used 6.7 vCPU-minutes."]}}